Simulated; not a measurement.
{"formula": "KCeVWO6", "space_group": "Cm", "property": "band gap", "method": {"name": "HSE06, without phonons or spin–orbit coupling", "program": "dft", "known_error": "In our tests on 44 magnetic insulators of 3d metals, HSE06 missed the measured gap, mostly an edge of absorption, by 0.7 eV on average, and was usually too wide."}, "notes": ["Whether the gap is direct is judged in the zone of the magnetic cell, which is twice as large as the crystal's primitive cell and folds its bands.", "HSE06 can hold up moments and open a false gap in a compound that is really a metal, as many with one d electron or a mixed valence are.", "Spin–orbit coupling, which is left out, splits a partly filled f shell, and may change this gap markedly.", "The remaining notes are on the crystal's structure and ground state.", "r²SCAN+U can choose the wrong magnetic order, or give one to a crystal that really has none.", "With a U, an order of the d orbitals can distort a crystal far more than it really does."], "caution": "The crystal's structure or ground state is in some doubt; see the notes after the results.", "values": {"band_gap_eV": 1.17, "gap_type": "indirect", "least_direct_gap_eV": 1.43, "band_gap_with_spin_orbit_eV": null, "sizes_of_the_largest_moments_within_atomic_spheres_μB": {"V": 1.96, "Ce": 0.95}}, "structure": {"cell": {"a": 9.647, "b": 5.606, "c": 5.602, "beta": 125.45}, "sites": [["K", "2a", 0, 0, 0], ["Ce", "2a", 0.4974, 0, 0.4868], ["V", "2a", 0.7511, 0, 0.2509], ["W", "2a", 0.2484, 0, 0.7483], ["O", "2a", 0.0083, 0, 0.5506], ["O", "2a", 0.4913, 0, 0.9143], ["O", "4b", 0.22, 0.252, 0.4897], ["O", "4b", 0.2826, 0.2319, 0.0334]], "relaxed_in": "r²SCAN+U (U = 1 eV on Ce, 1 eV on V and 3 eV on W)", "starting_structure": "a calculated one from the Alexandria database"}, "ground_state": {"method": "r²SCAN+U", "program": "dft", "energy_above_hull_meV_per_atom": 46, "band_gap_eV": 0.66, "band_gap_with_spin_orbit_eV": 0.64, "magnetic_order": "antiferromagnetic"}, "notes_on_the_results": {"notes": ["HSE06 with spin–orbit coupling isn't set up here for magnets. The change that the coupling makes in r²SCAN+U would leave a gap of 1.15 eV, but what it does to this partly filled shell there needn't hold in HSE06.", "The remaining notes are on the crystal's structure and ground state.", "The crystal's relaxation began in space group F-43m with 10 atoms in the primitive cell, and didn't keep that symmetry.", "The lowest calculated mixture of competing phases rests on the fitted energy of W, with which that metal's compounds are usually off by 0.1 eV for each of its atoms, and seldom by over 0.3. Alloys and other metal-rich compounds of W are left out in r²SCAN+U, and one of them might lower the mixture."]}, "run_times": {"this_property": ["HSE06 single point with band energies, with its SCF unconverged (20 atoms, 36 k-points, bands at 8 k-points, spin-polarised): 92 s on 16 vCPUs (Intel Xeon).", "HSE06 single point with band energies (20 atoms, 36 k-points, bands at 8 k-points, spin-polarised): 18 min on 16 vCPUs (Intel Xeon).", "Together these used 5.2 vCPU-hours."]}}